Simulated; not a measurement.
{"film": "amorphous In–Ga–Zn oxide (In:Ga:Zn = 1:3:6)", "defect": "an oxygen vacancy", "method": "Plane-wave PAW DFT in VASP 6.6.1, with the potentials In_d, Ga_d_GW, Zn, O and H, at 450 eV, in a periodic amorphous cell of about 72 metal atoms, made self-consistent at the one k-point (¼, ¼, ¼). Each run begins with a rough one in PBEsol, which in a charged cell gives a BRMIX warning, as it starts from neutral atoms. Every run is a single point at a structure that r²SCAN relaxed in our DFT code, in a cell that a learned potential had quenched. A defect's structure is a minimum from a search about one site. It needn't be the lowest there, nor its charge the stable one. The cell has one defect for about 100 O, and a uniform background cancels any charge. Its O are matched to the perfect film's by the least movement, which also names any vacant site, and a distance from the defect is from the nearest of that site and its H. r²SCAN and LAK are meta-GGAs, and HSE06 is a screened hybrid. A shift is a core electron's binding energy, as XPS sees it, less its element's mean in the perfect cell. An initial-state shift has no hole, and is that of the depth of r²SCAN's 1s level, for the metals too. A shift with the hole comes from the cost in total energy of taking an electron from one atom's O 1s, In 3d, Ga 2p or Zn 2p shell and out of the cell, while the valence electrons relax, without spin, and the atoms and the other core electrons are held. That cost less the 1s level's depth is set against its mean over eight O, or two atoms of that metal, drawn at random from the perfect cell, and the difference is added to the initial-state shift. A defect's cell is aligned with the perfect one on the levels of the half of the atoms that lie furthest from the defect. The atoms described are any hydroxyl's O, the nearest metal to any H on metal and, where electrons are trapped, the nearby metal or pair of metals whose spheres gain most s electrons in r²SCAN. Beside an H, those must also match the metals that hold the electrons in our DFT code. If that leaves no O or no metal, the most changed one is added, which is that within 4 Å whose 1s level the defect moves most, up or down. In, Ga and Zn count as bonded to O within 2.65, 2.35 and 2.5 Å, and to H within 2.45, 2.2 and 2.25, and H to O within 1.3.", "film's_making": "The film is modelled by 8 cubic, periodic and stoichiometric cells of 154 atoms, with no surface and no hydrogen of their own. A learned potential cooled each from a melt, at 10 K/ps from 1,900 to 700 K, at no pressure. r²SCAN relaxed the cells to zero pressure, though a cube keeps a shear stress of about 1 GPa, and aged them: it put a vacancy (neutral, and +2) or a proton at each O, or a hydride beside each metal atom, relaxed, undid that and relaxed again, and kept any form that was over 0.04 eV lower with no O–O or metal–metal bond. A wider search can still find lower ones. A sputtered or ALD film isn't made so, and its structure may differ.", "known_errors": "An initial-state shift can have the wrong sign beside a defect: in our first 450 or so defects, r²SCAN's hole added 0.4 to 1.0 eV at a hydroxyl, and took 0.3 to 1.0 eV from a metal with trapped electrons, 0.2 ± 0.1 from a hydride's metal and 0.1 ± 0.2 from an O beside a vacancy. Beside a charged defect that was alone, with no free carriers, the shifts would be roughly 0.2 eV higher for each positive charge and lower for each negative one, which can be 100% of them, and that isn't added. The few drawn atoms leave the zero of the shifts with a hole unsure by about 0.04 eV, or 8% of a shift of 0.5 eV. In five defects' cells, a cutoff of 600 eV or four k-points moved r²SCAN's shifts by at most 0.01 eV, or 2% of their mean size. Between gases, such shifts were within about 5% of those of PySCF with all electrons, though each metal had only two or three gases. No larger cell was tried, and no second code has repeated a film.", "lab_check": "Against hydroxyls' measured O 1s shifts in eight crystalline hydroxides and oxyhydroxides, r²SCAN's were 14% (0.16 eV) off on average, mostly too small, which passes our bar of 25%. LAK's and HSE06's were 12% off. In amorphous InGaZnO₄, ZnGa₂O₄ and ZnAl₂O₄, seven separations of O 1s from a metal's line, less the same in that metal's own oxide, were 92% (0.23 eV) off in r²SCAN, which misses that bar, though the sources themselves scatter by 0.1 to 0.3 eV. The shifts of metal–metal bonds in GaSe and InSe had the right sign and were 33% too small, but are too few for a test. No shift at a vacancy or a hydride was checked.", "series": "XPS shifts: oxygen vacancies in amorphous In–Ga–Zn oxide (In:Ga:Zn = 1:3:6)", "cell": {"name": "cell 1, site 138", "atoms_with_no_defect": "In7 Ga21 Zn42 O84", "side_Å": 12.53, "film's_density_g/cm³": 5.44}, "charge": "+2", "metals_about_the_vacant_site_in_the_perfect_film": "Ga2Zn2", "atoms_within_4_Å_of_the_defect_or_described_below,_by_their_numbers_in_this_cell,_xyz_in_Å": "the vacant site: 0.00 0.00 0.00; Zn 69: -1.02 1.10 -1.84; Ga 15: 1.84 0.01 -1.56; Zn 50: -0.57 -2.24 1.06; O 134: -0.37 -0.77 2.63; O 126: 0.79 1.09 -2.50; O 108: 2.87 0.60 -0.27; O 84: -1.90 1.59 1.73; Ga 25: -0.47 1.04 2.81; O 123: -0.65 -2.87 -0.73; Zn 42: 2.47 1.22 1.51; O 147: -2.02 -0.37 -2.39; O 74: 0.98 1.98 2.34; O 86: 1.85 -1.68 -2.04; Zn 63: -3.06 -0.01 1.18; O 145: -1.75 2.63 -1.17; O 130: -2.47 -1.88 1.39; Zn 39: -1.43 -2.25 -2.36; Zn 34: 1.42 -1.47 3.09; O 79: 1.06 -3.02 1.96; Zn 66: -1.86 3.24 0.63", "about_this_form": ["A wider search in r²SCAN has since found a lower form at this site and charge."], "atoms": [{"line": "O 1s of atom 86", "is": "the most changed O within 4 Å", "neighbours_(and_how_many_O_each_metal_has)": "Ga at 1.76 Å (3 O), In at 2.08 Å (5 O), Zn at 2.11 Å (4 O)", "from_the_defect_Å": 3.23, "in_the_perfect_film": "Ga at 1.82 Å (4 O), In at 2.03 Å (5 O), Zn at 2.16 Å (5 O)", "moved_from_there_Å": 0.32, "initial-state_shift_in_r²SCAN_eV": 0.41, "of_which_the_change_from_the_perfect_film_eV": 0.62, "shift_with_the_hole_eV": {"r²SCAN": 0.31, "LAK": 0.33, "HSE06": 0.4}}, {"line": "Ga 2p of atom 15", "is": "the most changed metal within 4 Å", "neighbours": "O at 1.75, 1.76 and 1.77 Å; nearest metal Zn at 3.01 Å", "from_the_defect_Å": 2.41, "in_the_perfect_film": "O at 1.79, 1.82, 1.86 and 1.89 Å; nearest metal Zn at 2.77 Å", "moved_from_there_Å": 0.55, "initial-state_shift_in_r²SCAN_eV": 0.83, "of_which_the_change_from_the_perfect_film_eV": 1.0, "shift_with_the_hole_eV": {"r²SCAN": 0.78, "LAK": 0.76, "HSE06": 0.93}}], "other_atoms_within_4_Å": {"columns": "the atom (and its neighbours), its distance from the defect in Å, its initial-state shift in r²SCAN, and the change in that from the perfect film, in eV", "rows": ["Zn 69 (3 O, was 4 O) 2.38 0.48 0.80", "Zn 50 (4 O, was 5 O) 2.55 -0.11 0.24", "O 134 (GaZn3) 2.76 -0.18 0.30", "O 126 (GaZn2, was GaZn3) 2.84 0.58 0.59", "O 108 (GaZn2) 2.94 0.63 0.56", "O 84 (GaZn3) 3.02 -0.05 -0.22", "Ga 25 (4 O) 3.03 -0.03 0.25", "O 123 (Zn3) 3.04 -0.78 0.08", "Zn 42 (4 O) 3.14 0.22 0.25", "O 147 (GaZn2) 3.15 -0.20 0.28", "O 74 (GaZn2) 3.22 -0.15 0.10", "Zn 63 (4 O) 3.28 -0.21 -0.18", "O 145 (Zn3) 3.37 -0.55 0.14", "O 130 (InZn3) 3.40 -0.37 -0.15", "Zn 39 (4 O) 3.56 -0.76 0.09", "Zn 34 (4 O) 3.71 -0.32 -0.04", "O 79 (Zn4) 3.75 -0.04 -0.21", "Zn 66 (4 O) 3.78 -0.20 -0.13"]}, "initial-state_shifts_in_r²SCAN_of_the_cell's_83_O": {"mean_change_from_the_perfect_film_of_the_11_within_4_Å_eV": 0.19, "greatest_eV": {"here": 1.12, "at_the_same_sites_in_the_perfect_film": 0.93}, "number_over_+0.8_eV": {"here": 2, "at_the_same_sites_in_the_perfect_film": 2}}, "rough_addition_to_the_shifts_beside_the_defect_if_it_were_alone,_with_no_background_or_free_carriers,_as_a_point_charge_in_the_film's_calculated_static_permittivity_eV": 0.46, "mean_seconds_for_one_hole_on_16_vCPUs,_with_the_last_two_starting_from_r²SCAN's_orbitals": {"the start in PBEsol": 306, "r²SCAN": 364, "LAK": 398, "HSE06": 2190}, "run_times": ["r²SCAN ground state, with core levels and field gradients, in VASP, 2 runs (153 to 154 atoms): 403 to 414 s each on 16 vCPUs (AMD EPYC, Intel Xeon).", "single points with a core hole in r²SCAN, then LAK, then HSE06, in VASP, 2 runs (153 atoms): 3,181 to 3,339 s each on 16 vCPUs (AMD EPYC, Intel Xeon).", "LAK ground state, with core levels and field gradients, in VASP (153 atoms): 427 s on 16 vCPUs (Intel Xeon).", "HSE06 ground state, with core levels and field gradients, in VASP (153 atoms): 3,384 s on 16 vCPUs (AMD EPYC)."]}